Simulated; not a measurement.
{"formula": "SrCaHf2O6", "space_group": "Pmc2_1", "property": "band gap", "method": {"name": "HSE06, without phonons or spin–orbit coupling, but for the values that name the coupling", "program": "dft"}, "notes": ["The change that spin–orbit coupling makes to the gap is from HSE06 made self-consistent with it."], "values": {"band_gap_eV": 6.01, "gap_type": "direct", "valence_top_at": "Γ", "conduction_bottom_at": "Γ", "least_direct_gap_eV": 6.01, "band_gap_with_spin_orbit_eV": 5.92, "least_direct_gap_with_spin_orbit_eV": 5.92}, "structure": {"cell": {"a": 8.074, "b": 5.661, "c": 5.77}, "sites": [["Sr", "2a", 0, 0.2396, 0], ["Ca", "2b", 0.5, 0.2573, 0.0815], ["Hf", "4c", 0.2549, 0.2489, 0.5367], ["O", "2a", 0, 0.3242, 0.5529], ["O", "2b", 0.5, 0.1512, 0.4994], ["O", "4c", 0.2118, 0.0429, 0.244], ["O", "4c", 0.3031, 0.4548, 0.8301]], "relaxed_in": "r²SCAN", "starting_structure": "a calculated one from the Alexandria database"}, "ground_state": {"method": "r²SCAN", "program": "dft", "energy_above_hull_meV_per_atom": 10, "band_gap_eV": 4.91, "band_gap_with_spin_orbit_eV": 4.82, "magnetic_order": "none"}, "notes_on_the_results": {"on_the_method": {"known_error": "In our tests on 19 crystals other than halides to which it gave over 6 eV, HSE06 missed the measured gap, mostly an edge of absorption, by 0.65 eV on average, and was usually too narrow."}}, "run_times": {"this_property": ["HSE06 single point with band energies (20 atoms, 24 k-points, bands at 5 k-points): 25 s on 16 vCPUs (AMD EPYC).", "HSE06 single point (20 atoms, 18 k-points): 18 s on 16 vCPUs (AMD EPYC).", "HSE06+SOC single point (20 atoms, 18 k-points): 2.3 min on 16 vCPUs (AMD EPYC).", "Together these used 49 vCPU-minutes."]}}